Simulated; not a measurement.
{"formula": "Dy2CoGe2", "space_group": "C2/m", "property": "surface energy and work function", "of": {"face": "(0 1 0)", "termination": "Dy2CoGe2, with Dy2CoGe2 at 2.11 Å beneath it as cut"}, "method": {"name": "r²SCAN on a slab", "program": "our DFT code"}, "notes": ["The cut breaks 21.5 Dy–Ge (2.92 to 3.13 Å), 8.6 Dy–Co (3.02 to 3.26 Å), 6.4 Dy–Dy (3.68 to 3.71 Å) and 4.3 Co–Ge (2.37 Å) bonds per nm², for the two new faces together.", "The slab is bare and stoichiometric. A learned potential (PET-OMat) chose its cut and starting positions, from which r²SCAN relaxed it.", "The remaining notes are on the crystal's structure and ground state.", "Dy is calculated as trivalent, with its 4f electrons held in the core, so their moment and levels are left out. Its PAW file is pslibrary's, regenerated with an added f projector that was set by agreement with VASP.", "r²SCAN puts the magnetic metals Cr, Fe and Co too low in energy beside many of their compounds, so one that has been made can seem unstable, most of all where that element is among its competing phases.", "r²SCAN can give a metal moments that are too large, or that the real one lacks, and can choose the wrong order."], "caution": "Some of these results are doubtful; see the notes after them.", "values": {"surface_energy_J_per_m2": null, "work_function_eV": null}, "structure": {"cell": {"a": 10.437, "b": 4.215, "c": 10.16, "beta": 118.66}, "sites": [["Dy", "4i", 0.0059, 0, 0.3329], ["Dy", "4i", 0.1852, 0, 0.1067], ["Co", "4i", 0.273, 0, 0.6312], ["Ge", "4i", 0.3464, 0, 0.4308], ["Ge", "4i", 0.4877, 0, 0.1263]], "relaxed_in": "r²SCAN", "starting_structure": "a calculated one from the Materials Project", "slab": {"atoms": 100, "thickness_A": 10.5, "surface_cell": {"a": 10.44, "b": 17.84, "gamma": 87.8}}}, "ground_state": {"method": "r²SCAN", "program": "our DFT code", "energy_above_hull_meV_per_atom": 10, "magnetic_order_without_4f_moments": "antiferromagnetic"}, "notes_on_the_results": {"notes": ["The slab, or the cell that it's set against, may not have kept the crystal's state of spins and orbitals. So its figures are unreliable, and none is given as a value."], "on_the_method": {"known_error": "None applies, since it gives no value."}}, "run_times": {"this_property": ["The learned potential PET-OMat, first guess at the structure, which DFT may not use (20 atoms): 9 s on 4 vCPUs (AMD EPYC).", "The learned potential PET-OMat, screening and relaxations of candidate slabs, 5 runs: from 9 s (at most 96 atoms) to 4.2 min (at most 96 atoms, 12 faces) on 16 vCPUs, summing to 6.8 min.", "Our DFT code, r²SCAN relaxation in a fixed cell, 3 runs (spin-polarised, cell with vacuum): from 5.5 min (40 atoms, 36 k-points, 7 steps) to 18 min (100 atoms, 12 k-points, 9 steps) on 16 vCPUs (Intel Xeon), summing to 34 min.", "Our DFT code, r²SCAN single point, 6 runs (spin-polarised): from 6.2 min (20 atoms, 78 k-points, cell with vacuum) to 33 min (20 atoms, 744 k-points) on 16 vCPUs (Intel Xeon), summing to 80 min.", "Together these used 32 vCPU-hours.", "These runs were for 3 cuts of its faces together."]}}